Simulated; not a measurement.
{"formula": "NaNpO2(AsO4)", "space_group": "P-1", "property": "effective masses", "method": {"name": "r²SCAN without spin–orbit coupling or phonons, as the bare bands' conductivity masses, averaged over each edge's carriers at 300 K", "program": "The DFT code and BoltzTraP2 26.3.1"}, "notes": ["A carrier's mass is the harmonic mean over directions.", "The distance to the next band is the least at one k-point, among the states within 0.1 eV of the edge.", "A density-of-states mass is that of one band with both spins which would hold as many carriers.", "The moments are held in their order, which a real crystal may have lost at 300 K. Another order, even of nearly the same energy, can halve or double a heavy mass.", "Values are capped at 50 mₑ. A heavier mass is only rough, and the interpolation's noise can make it far too light.", "In reality an actinide's 5f bands are much changed by spin–orbit coupling and by correlation, which are left out, so the figures for any edge that is made of them are only a rough guide.", "Coordinates of k are in the reciprocal axes of the conventional cell.", "The remaining notes are on the crystal's structure and ground state.", "A partly filled 5f shell has several states in r²SCAN, and a calculation can end in one that is up to 0.1 eV per atom above the lowest, with another gap and another ranking of the magnetic orders.", "The ground state's moments on neptunium are the spins alone, without the orbital moments that spin–orbit coupling brings. The real moments on neptunium, and their order, may be quite different, or they may vanish.", "r²SCAN puts the filled 5f levels of neptunium too high and the empty ones too low, so the real gap may be much wider than r²SCAN's, as it was by 1.5 to 2 eV in our tests of three dioxides.", "With spin–orbit coupling a gap in r²SCAN is usually too narrow, so it needn't be nearer the real one than the gap without.", "r²SCAN can choose the wrong magnetic order, or give one to a crystal that really has none."], "caution": "Some of these results are doubtful; see the notes after them.", "values": {"electron_mass_mₑ": 4.4, "electron_masses_by_direction_mₑ": {"at 11° from [011]": 2.8, "at 23° from [1−11]": 4.7, "at 17° from the normal to the bc plane": 9.9}, "electron_density_of_states_mass_mₑ": 2.6, "effective_density_of_conduction_states_at_300_K_per_cm3": 1.1e+20, "conduction_bottom_at": "zone-boundary point k = (0, 0.5, −0.5)", "distance_to_the_next_conduction_band_of_its_spin_eV": 0.06, "distance_to_the_conduction_bottom_of_the_other_spin_eV": 0.25, "hole_mass_mₑ": "over 50", "hole_masses_by_direction_mₑ": {"at 9° from [1−10]": "over 50", "at 13° from [110]": "over 50", "normal to the ab plane": "over 50"}, "hole_density_of_states_mass_mₑ": 24, "effective_density_of_valence_states_at_300_K_per_cm3": 3e+21, "valence_top_at": "zone-boundary point k = (0, 0.5, 0)", "distance_to_the_next_valence_band_of_its_spin_eV": 0.24, "distance_to_the_valence_top_of_the_other_spin_eV": 0.82}, "structure": {"cell": {"a": 5.378, "b": 5.721, "c": 9.569, "alpha": 92.74, "beta": 98.39, "gamma": 103.22}, "sites": [["Na", "2i", 0.0777, 0.4769, 0.7927], ["Np", "1a", 0, 0, 0], ["Np", "1h", 0.5, 0.5, 0.5], ["As", "2i", 0.4411, 0.0253, 0.7364], ["O", "2i", 0.1914, 0.4264, 0.392], ["O", "2i", 0.1797, 0.3071, 0.0195], ["O", "2i", 0.2573, 0.8978, 0.8549], ["O", "2i", 0.2448, 0.8881, 0.1859], ["O", "2i", 0.3436, 0.2664, 0.6761], ["O", "2i", 0.3942, 0.8083, 0.6042]], "relaxed_in": "r²SCAN", "starting_structure": "a guess, made by putting other elements into another crystal's structure, and relaxing or resizing it with learned potentials"}, "ground_state": {"method": "r²SCAN", "program": "dft", "energy_above_hull_meV_per_atom": 0, "magnetic_order": "ferromagnetic", "kind_of_order_is_decided_in_this_method": false}, "notes_on_the_results": {"notes": ["The valence band comes within 0.02 eV of its top at the zone-boundary point k = (0, 0.5, −0.5) too.", "Holes, whose edge lies at the zone-boundary point k = (0, 0.5, 0): 1800 mₑ at 9° from [1−10], 3000 at 13° from [110] and 56000 normal to the ab plane, with a harmonic mean of 3300. Their band comes within 0.02 eV of that edge at the zone-boundary point k = (0, 0.5, −0.5), where the gap counts as direct. Their density-of-states mass, that of one band with both spins which would hold as many carriers as all their valleys do, is 24.1 mₑ. At the edge's own wavevector, the next band of its spin lies 0.24 eV lower. Among the states within 0.1 eV of the edge, that vertical distance is no smaller. The other spin's edge lies about 0.82 eV lower.", "The gap of these bands, 1.27 eV, is well under HSE06's, 3.72, so their edges may be other states than the real ones, or have other shapes.", "The remaining notes are on the crystal's structure and ground state.", "The magnetic order is undecided, since the lowest states are too close to rank with confidence.", "The gap depends on the order: in r²SCAN and on the same k-points, another state, with opposed spins and no net moment, has a gap that is 0.10 eV wider."], "on_the_method": {"known_error": "We have no test on magnets or on bands as narrow as its electrons' and holes', whose masses depend strongly on the functional, and whose real carriers often hop as small polarons."}}, "run_times": {"this_property": ["r²SCAN single point with band energies, 6 runs (18 atoms, 168 k-points, spin-polarised): from 90 s (bands at 1 k-point) to 4.8 min (bands at 320 k-points) on 16 vCPUs (Intel Xeon), summing to 17 min.", "BoltzTraP2, band interpolation and Boltzmann transport (18 atoms, 9 bands, 443 irreducible k-points): 8 s on 4 vCPUs (AMD EPYC).", "Together these used 4.4 vCPU-hours."]}}